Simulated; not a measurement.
{"formula": "Ag2HgGeSe2S2", "space_group": "Fmm2", "property": "Pockels effect", "method": {"name": "r²SCAN perturbation theory for χ⁽²⁾, the Raman tensors and the Born charges, and r²SCAN+rVV10 finite displacements for the vibrations at Γ, in a clamped cell at 0 K and at low optical frequency", "program": "The DFT code, with our own scripts for combining those by Veithen, Gonze and Ghosez's formula", "known_error": "The error of these figures isn't known, since our tests against measurement counted no such run."}, "notes": ["The values leave out spin–orbit coupling.", "The remaining notes are on the crystal's structure and ground state.", "The ground state's two gaps alone don't show whether spin–orbit coupling has inverted the bands.", "r²SCAN+rVV10 puts Cu's and Ag's filled d levels too high, so such a compound's gap is typically 0.6 to 1.1 eV too narrow, and can close."], "values": {"largest_r_pm_per_V": null, "largest_n3r_pm_per_V": null, "largest_n3r_over_the_permittivity_along_the_field_pm_per_V": null}, "structure": {"cell": {"a": 8.003, "b": 8.258, "c": 11.81}, "sites": [["Ag", "8b", 0.25, 0.25, 0], ["Hg", "4a", 0, 0, 0.2383], ["Ge", "4a", 0, 0, 0.7311], ["Se", "8c", 0, 0.2259, 0.855], ["S", "8d", 0.2241, 0, 0.6176]], "relaxed_in": "r²SCAN+rVV10", "starting_structure": "a calculated one from the Open Quantum Materials Database"}, "ground_state": {"method": "r²SCAN+rVV10", "program": "dft", "energy_above_hull_meV_per_atom": 28, "magnetic_order": "none"}, "notes_on_the_results": {"notes": ["This run failed a check, so its figures are only in these notes, as calculated, and aren't given as values. In r²SCAN+rVV10 the gap is only 0.20 eV, which is too small for us to rely on a response of third order. In r²SCAN+rVV10 the least direct gap is only 0.20 eV, which is too small for us to rely on a response of third order. In r²SCAN+rVV10 the least direct gap is only 0.20 eV, which is too small for us to rely on the response to a field.", "No r is given. A polar vibration, at 8i cm⁻¹, is too near zero to tell whether the crystal would distort, since for such a vibration a real frequency under 20 cm⁻¹ can't be told from an imaginary one. That vibration's kinetic energy is 49% Hg, 34% Ag and 10% Se.", "The electrons' response keeps r²SCAN's own gap, which is about 0.2 eV on its k-mesh, though a mesh can miss the band edges. Their part of r doesn't rest on the vibrations, and in its own best directions reaches 5.84 pm/V. Their refractive index at low frequency is 3.100 for light polarised along a, 3.263 along b and 3.009 along c."]}, "run_times": {"this_property": ["r²SCAN DFPT Raman tensors and χ⁽²⁾ with their ground state (8 atoms, 4×4×4 k-mesh, 8×8×8 k-mesh for the density and further k-points of its own for the field's response): 15 min on 16 vCPUs (AMD EPYC).", "r²SCAN+rVV10 finite-difference Γ-point phonons with their ground state, 2 runs (8 atoms): 2.0 min (200 k-points) and 12 min (768 k-points) on 16 vCPUs.", "r²SCAN DFPT permittivity and Born charges with their ground state (8 atoms, 200 k-points, further k-points of its own for the field's response): 63 s on 16 vCPUs (AMD EPYC).", "Together these used 8.1 vCPU-hours."]}}